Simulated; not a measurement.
{"formula": "Sr2LaFe3O9", "space_group": "P-3m1", "property": "phonon spectrum", "method": {"name": "harmonic phonons by finite displacements in r²SCAN+U", "program": "Our DFT code for the forces and phonopy 4.13 for the interpolation, with our own scripts for the force constants and sums", "known_error": "In our tests of r²SCAN, 11 of 136 crystals with a measured structure had an imaginary mode, and in 7 crystals whose lowest mode was at 20i to 73i cm⁻¹, VASP's lay within 9 cm⁻¹ of it."}, "notes": ["The force constants are from frozen waves at 4 distinct wavevectors, on a superlattice that is at least 10 Å across.", "Its magnetic state has less symmetry than its space group, as has any distortion that comes with it, which can split modes, and where it makes two kinds of one named point, the softer is listed.", "The zone's boundary is listed only where a wave doubles the cell.", "The dispersion's lines are in the reciprocal axes of the conventional cell, and run from Γ up to the wave that doubles the primitive cell. A point with * is interpolated, which is least sure for the lowest branches, and can make a real mode imaginary. Without the LO–TO splitting, its longitudinal modes may be too low at ζ = 0, and any interpolated point is less sure.", "A negative frequency is an imaginary one.", "The remaining notes are on the crystal's structure and ground state.", "In our tests on oxides, the gap in r²SCAN with a U missed measured ones by 0.5 eV on average, and was about as often too wide as too narrow.", "r²SCAN+U can choose the wrong magnetic order, or give one to a crystal that really has none."], "caution": "Some of these results are doubtful; see the notes after them.", "structure": {"cell": {"a": 5.478, "c": 6.712}, "sites": [["Sr", "2d", "1/3", "2/3", 0.3353], ["La", "1a", 0, 0, 0], ["Fe", "1b", 0, 0, 0.5], ["Fe", "2d", "1/3", "2/3", 0.8296], ["O", "3e", 0.5, 0, 0], ["O", "6i", 0.1655, 0.8345, 0.675]], "relaxed_in": "r²SCAN+U (U = 2.5 eV on Fe)", "starting_structure": "a calculated one from the Materials Project"}, "values": {"has_imaginary_modes": true, "most_imaginary_frequency_cm-1": -105, "most_imaginary_at": "A", "highest_frequency_cm-1": 730, "optical_frequencies_at_gamma_cm-1": [30, 96, 96, 102, 102, 111, 114, 114, 123, 137, 139, 139, 141, 147, 147, 247, 247, 256, 262, 262, 275, 316, 316, 322, 336, 349, 349, 390, 390, 393, 393, 415, 415, 424, 442, 493, 493, 518, 578, 588, 588, 675], "frequencies_at_zone_boundary_cm-1": {"A": [-105, -100, -100, 73, 73, 88, 88, 116, 124, 124, 129, 134, 154, 154, 164, 164, 193, 199, 210, 242, 250, 250, 285, 285, 315, 315, 325, 325, 353, 379, 379, 390, 390, 402, 410, 410, 419, 424, 529, 529, 536, 576, 576, 584, 730], "M": [-36, 84, 88, 95, 104, 112, 118, 122, 127, 132, 156, 169, 175, 177, 182, 211, 219, 226, 237, 254, 258, 269, 292, 294, 305, 308, 319, 334, 339, 346, 349, 402, 404, 405, 424, 440, 455, 470, 502, 520, 523, 564, 568, 630, 659], "L": [84, 93, 98, 104, 114, 114, 121, 125, 125, 129, 160, 160, 167, 168, 176, 181, 199, 245, 264, 267, 271, 278, 280, 288, 292, 318, 320, 323, 331, 351, 358, 372, 394, 437, 437, 440, 454, 464, 500, 510, 522, 574, 577, 615, 663]}, "dispersion_cm-1": {"(ζ, 0, 0)": {"ζ = 0": [0, 0, 0, 30, 96, 96, 102, 102, 111, 114, 114, 123, 137, 139, 139, 141, 147, 147, 247, 247, 256, 262, 262, 275, 316, 316, 322, 336, 349, 349, 390, 390, 393, 393, 415, 415, 424, 442, 493, 493, 518, 578, 588, 588, 675], "ζ = 1/4*": [30, 62, 66, 96, 103, 105, 115, 121, 123, 128, 129, 149, 150, 154, 157, 178, 187, 194, 242, 250, 259, 266, 275, 284, 306, 308, 325, 332, 339, 366, 371, 374, 400, 401, 417, 424, 441, 454, 494, 501, 545, 558, 582, 611, 668], "ζ = 1/2": [-36, 84, 88, 95, 104, 112, 118, 122, 127, 132, 156, 169, 175, 177, 182, 211, 219, 226, 237, 254, 258, 269, 292, 294, 305, 308, 319, 334, 339, 346, 349, 402, 404, 405, 424, 440, 455, 470, 502, 520, 523, 564, 568, 630, 659]}, "(ζ, ζ, 0)": {"ζ = 0": [0, 0, 0, 30, 96, 96, 102, 102, 111, 114, 114, 123, 137, 139, 139, 141, 147, 147, 247, 247, 256, 262, 262, 275, 316, 316, 322, 336, 349, 349, 390, 390, 393, 393, 415, 415, 424, 442, 493, 493, 518, 578, 588, 588, 675], "ζ = 1/3*": [85, 89, 94, 95, 108, 114, 121, 126, 130, 135, 137, 139, 189, 190, 199, 221, 225, 232, 242, 252, 261, 272, 277, 282, 306, 308, 309, 345, 347, 350, 368, 371, 393, 435, 438, 438, 465, 467, 470, 535, 542, 571, 579, 625, 640], "ζ = 1/2": [-36, 84, 88, 95, 104, 112, 118, 122, 127, 132, 156, 169, 175, 177, 182, 211, 219, 226, 237, 254, 258, 269, 292, 294, 305, 308, 319, 334, 339, 346, 349, 402, 404, 405, 424, 440, 455, 470, 502, 520, 523, 564, 568, 630, 659]}, "(0, 0, ζ)": {"ζ = 0": [0, 0, 0, 30, 96, 96, 102, 102, 111, 114, 114, 123, 137, 139, 139, 141, 147, 147, 247, 247, 256, 262, 262, 275, 316, 316, 322, 336, 349, 349, 390, 390, 393, 393, 415, 415, 424, 442, 493, 493, 518, 578, 588, 588, 675], "ζ = 1/4*": [-80, -53, -53, 46, 46, 82, 99, 99, 118, 123, 123, 128, 148, 148, 159, 159, 165, 169, 249, 249, 250, 260, 274, 274, 307, 307, 326, 347, 347, 369, 378, 378, 399, 399, 407, 407, 412, 448, 512, 512, 526, 581, 583, 583, 702], "ζ = 1/2": [-105, -100, -100, 73, 73, 88, 88, 116, 124, 124, 129, 134, 154, 154, 164, 164, 193, 199, 210, 242, 250, 250, 285, 285, 315, 315, 325, 325, 353, 379, 379, 390, 390, 402, 410, 410, 419, 424, 529, 529, 536, 576, 576, 584, 730]}}, "density_of_states": {"bin_width_cm-1": 40, "percent_of_modes": [0, 2, 12, 12, 8, 6, 8, 9, 8, 6, 7, 5, 4, 3, 5, 2, 2, 0, 0], "percent_imaginary": 0.9}, "mean_frequency_cm-1": null, "zero_point_energy_meV_per_atom": null, "vibrational_entropy_J_per_K_mol_atoms": null, "isochoric_heat_capacity_J_per_K_mol_atoms": null}, "ground_state": {"method": "r²SCAN+U", "program": "our DFT code", "energy_above_hull_meV_per_atom": 2, "magnetic_order": "antiferromagnetic", "kind_of_order_is_decided_in_this_method": false}, "notes_on_the_results": {"notes": ["With so small a gap the electrons are smeared by 0.15 eV, as a metal's are, which can put some of them across it.", "The band gap in r²SCAN+U is too small for Born charges, so the LO–TO splitting is left out near Γ, and the top of each band of modes may be too low. So may the highest frequency, and any gap between the bands may be too wide or not be real.", "There are imaginary modes at 2 of the 4 wavevectors that were calculated. The lowest calculated mode is 105i cm⁻¹ at A. It has 100% of its kinetic energy on O, and moves the atoms mostly perpendicular to c. O moves furthest. So the crystal would distort at 0 K, unless zero-point motion prevents it. Heat can make such a structure stable, which harmonic phonons can't show.", "The sums over the modes don't count as values, since they need every mode to be real. With every imaginary mode, which is 0.9% of all, taken as a real one of the same size, the sums over the zone give a mean frequency of 295 cm⁻¹, a zero-point energy of 54.9 meV per atom, and at 298 K an entropy of 23.1 and a heat capacity of 20.6 J/(K·mol of atoms). The lowest gap in the spectrum runs from 630 to 640 cm⁻¹.", "The forces are those of its calculated antiferromagnetic order at 0 K.", "The remaining notes are on the crystal's structure and ground state.", "The magnetic order is undecided, since a last start reached a state below the one that is given, and no other orders were tried there.", "Relaxed from bonds that are long and short in turn from ion to ion, which the starting structure's symmetry forbids, the crystal reaches a state with opposed spins that lies 15.6 meV per Fe below the state that is given, with a gap of about 0.3 eV. That shifts atoms by up to 0.21 Å, and the gain includes any tilts or other moves that come with it. So it would distort, and the values are the undistorted crystal's.", "In its magnetic order, a distortion shifts atoms by up to 0.04 Å, which is averaged out in the structure that is given."]}, "run_times": {"this_property": ["Our DFT code, r²SCAN+U single point, 91 runs (spin-polarised): from 24 s (30 atoms, 144 k-points) to 3.0 min (60 atoms, 72 k-points) on 16 vCPUs, summing to 2.5 h.", "phonopy, phonon spectrum and thermal properties from given force constants (15 atoms): 2 s on 4 vCPUs (Intel Xeon).", "phonopy, phonon density of states from given force constants (15 atoms): 2 s on 4 vCPUs (Intel Xeon).", "phonopy, phonon dispersion from given force constants (15 atoms): 1 s on 4 vCPUs (Intel Xeon).", "Together these used 41 vCPU-hours."]}}